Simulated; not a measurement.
{"formula": "KCu2TaS4", "space_group": "Ama2", "property": "Bader charges", "method": {"name": "r²SCAN, with Bader's analysis of the density", "program": "our DFT code", "known_error": "In our tests on over 100 crystals, our DFT code's and VASP's mean charges of an element differed by 0.01 e in the median, and by about 0.3 e at most, in perchlorates, where our DFT code's match a calculation with all the electrons."}, "notes": ["Sites are numbered by element in the order of the structure's list, and are given only where an element's atoms differ by 0.05 e or more.", "A Bader charge is not an oxidation state: in a salt it's usually smaller, and in an alloy it also counts how the atoms share the space.", "Our own script averages the atoms' charges, and gives any maximum of the density on a bond between two like atoms of a non-metal or metalloid to those atoms.", "The values leave out spin–orbit coupling.", "The remaining notes are on the crystal's structure and ground state.", "r²SCAN puts Cu's and Ag's filled d levels too high, so such a compound's gap is typically 0.6 to 1.1 eV too narrow, and can close."], "structure": {"cell": {"a": 7.47, "b": 18.433, "c": 5.505}, "sites": [["K", "4b", 0.25, 0.1789, 0], ["Cu", "4a", 0, 0, 0.2692], ["Cu", "4b", 0.25, 0.3952, 0.2501], ["Ta", "4b", 0.25, 0.3892, 0.7498], ["S", "4b", 0.25, 0.2918, 0.4953], ["S", "4b", 0.25, 0.4938, 0.5146], ["S", "8c", 0.0015, 0.3941, 0.9948]], "relaxed_in": "r²SCAN", "starting_structure": "a calculated one from the Open Quantum Materials Database"}, "values": {"mean_charges_e": {"K": 0.88, "Cu": 0.47, "Ta": 1.92, "S": -0.94}, "charges_of_unlike_sites_e": {"S1": -1.03, "S2": -0.88, "S3": -0.92}, "mean_basin_volumes_Å3": {"K": 23.7, "Cu": 13.8, "Ta": 13.9, "S": 31.1}}, "ground_state": {"method": "r²SCAN", "program": "our DFT code", "energy_above_hull_meV_per_atom": 0, "magnetic_order": "none"}, "run_times": {"this_property": ["Our DFT code, r²SCAN single point with Bader charges (16 atoms, 135 k-points): 1.9 min on 4 vCPUs (Intel Xeon)."]}}